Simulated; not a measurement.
{"formula": "SrV13O18", "space_group": "P1", "property": "magnetic ground state among collinear orders", "method": {"name": "r²SCAN+U (U = 1 eV on V)", "program": "dft", "known_error": "On oxides and halides with a U in our tests, it told rightly whether a magnet has a net moment or is an antiferromagnet in 158 of 184, missed measured ordered moments by 0.3 μB on average, and gave an order to 10 of 11 that really have none."}, "notes": ["The moments are spins alone, and a site's is that within a sphere whose radius is about 0.4 of its atom's shortest bond.", "A label such as V7 counts that element's sites, in the structure's order.", "In our tests on oxides, the gap in r²SCAN with a U missed measured ones by 0.5 eV on average, and was about as often too wide as too narrow.", "With a U, an order of the d orbitals can distort a crystal far more than it really does."], "caution": "Some of these results are doubtful; see the notes after them.", "values": {"magnetic_order": "antiferromagnetic", "kind_of_order_is_decided_in_this_method": true, "net_moment_μB_per_formula_unit": 0.0, "site_moments_μB": {"V7": [1.62, -1.62], "V8": [1.72, -1.72], "V6": [1.86, -1.86], "V1": [1.77, -1.77], "V13": [1.7, -1.7], "V12": [1.58, -1.58], "V2": [1.81, -1.81], "V9": [1.91, -1.91], "V5": [1.85, -1.85], "V10": [1.52, -1.52], "V4": [1.65, -1.65], "V3": [1.66, -1.66], "V11": [1.49, -1.49], "O9": [0.03, -0.03]}, "list_of_orders": [{"order": "the ground state's order (spins opposed in none of the V12–V2 pairs at 2.79 Å, none of the V2–V4 pairs at 2.83 Å, all of the V11–V8 pairs at 2.86 Å, all of the V12–V13 pairs at 3.96 Å, all of the V13–V8 pairs at 4.03 Å and all of the V2–V7 pairs at 4.03 Å)", "energy_meV_per_magnetic_atom": -184}, {"order": "spins opposed in all of the V12–V2 pairs at 2.79 Å, none of the V2–V4 pairs at 2.83 Å, all of the V11–V8 pairs at 2.86 Å, all of the V12–V13 pairs at 3.96 Å, all of the V13–V8 pairs at 4.03 Å and all of the V2–V7 pairs at 4.03 Å", "energy_meV_per_magnetic_atom": -167}, {"order": "spins opposed in none of the V12–V2 pairs at 2.79 Å, all of the V2–V4 pairs at 2.83 Å, all of the V11–V8 pairs at 2.86 Å, all of the V12–V13 pairs at 3.96 Å, all of the V13–V8 pairs at 4.03 Å and none of the V2–V7 pairs at 4.03 Å", "energy_meV_per_magnetic_atom": -166}, {"order": "parallel spins", "energy_meV_per_magnetic_atom": 0}]}, "structure": {"cell": {"a": 7.179, "b": 7.767, "c": 7.77, "alpha": 111.02, "beta": 107.81, "gamma": 107.75}, "sites": [["Sr", "1a", 0, 0, 0], ["V", "1a", 0.0894, 0.51, 0.2054], ["V", "1a", 0.1361, 0.1824, 0.6928], ["V", "1a", 0.2543, 0.5763, 0.6575], ["V", "1a", 0.3608, 0.9481, 0.5971], ["V", "1a", 0.4103, 0.6282, 0.063], ["V", "1a", 0.45, 0.3122, 0.5231], ["V", "1a", 0.516, 0.0026, 0.0129], ["V", "1a", 0.5785, 0.6717, 0.5002], ["V", "1a", 0.6165, 0.3571, 0.9593], ["V", "1a", 0.6727, 0.0463, 0.4326], ["V", "1a", 0.7902, 0.4242, 0.3832], ["V", "1a", 0.8927, 0.7987, 0.3231], ["V", "1a", 0.9397, 0.4815, 0.8231], ["O", "1a", 0.0736, 0.6715, 0.4744], ["O", "1a", 0.1192, 0.3592, 0.9521], ["O", "1a", 0.1769, 0.0427, 0.4338], ["O", "1a", 0.2338, 0.7396, 0.9133], ["O", "1a", 0.2777, 0.433, 0.3894], ["O", "1a", 0.3294, 0.0912, 0.8521], ["O", "1a", 0.4023, 0.7843, 0.344], ["O", "1a", 0.4137, 0.4508, 0.7929], ["O", "1a", 0.5191, 0.1736, 0.2869], ["O", "1a", 0.5295, 0.8353, 0.7448], ["O", "1a", 0.6177, 0.5426, 0.2331], ["O", "1a", 0.6348, 0.2094, 0.6827], ["O", "1a", 0.6959, 0.902, 0.1775], ["O", "1a", 0.7566, 0.5627, 0.638], ["O", "1a", 0.8025, 0.2572, 0.1209], ["O", "1a", 0.8467, 0.925, 0.5754], ["O", "1a", 0.9043, 0.6285, 0.0694], ["O", "1a", 0.9547, 0.3127, 0.5569]], "relaxed_in": "r²SCAN+U (U = 1 eV on V)", "starting_structure": "a calculated one from the Materials Project"}, "ground_state": {"method": "r²SCAN+U", "program": "dft", "energy_above_hull_meV_per_atom": 3}, "notes_on_the_results": {"notes": ["By their coarse meshes of k-points, the list's energies can be several meV off.", "The crystal's relaxation began in space group R-3 with 32 atoms in the primitive cell, and didn't keep that symmetry.", "Spins are parallel out to 2.84 Å, and opposed in all of the V11–V8 pairs at 2.86 Å and in all of the V4–V9 pairs at 2.87 Å. The pairs that O bridges at over 140° are V–O–V at 3.96 to 4.28 Å (168 to 179°), 54% opposed.", "This is the lowest state found from 65 collinear starts. The list's distances and energies, per V, are from rougher runs with fewer k-points, on one structure close to the final one. With the two compared states relaxed and with the full k-points, this state lies 128 meV per V below parallel spins. The list leaves out further states, from −160 up.", "The electrons with a U may settle in several states, and this is the lowest that a search found in this cell. The orbitals with a U have less symmetry than the starting structure, and the atoms were free to follow."]}}